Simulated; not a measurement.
{"step": "MoO(acac)2* → MoO(acac)* + acac*", "abbreviations": {"acac": "acetylacetonate, C5H7O2"}, "face": "Mo(321)", "about": "Part of a network of reactions for the thermal atomic layer deposition of Mo on itself. The slab was cut from the crystal at rev-vdW-DF2's lattice (a = 3.149 Å), and is 8.2 Å thick, with its lowest 45% of atoms held. It has narrow (110) terraces, between close-packed steps. In rev-vdW-DF2's tests of this slab with Cl, CO and an adatom, a finer k-mesh than the energies' moved an energy of adsorption by up to 0.02 eV (0.9%), a wider cell (where the site was the same) by 0.010 eV (0.5%), and more held layers by 0.007 eV (0.4%), where the percentages are of those energies' mean size.", "method": "Plane-wave PAW DFT in our DFT code. rev-vdW-DF2 made the structures and vibrations, from starts that learned potentials proposed, and r²SCAN+rVV10, optB88-vdW and RPBE are single points on those structures. optB88-vdW is close kin to rev-vdW-DF2, so their agreement shows little, and RPBE has no dispersion, so it binds large fragments too weakly. A star marks what is adsorbed. Each fragment is alone in its cell on a clean face, where a film that grows is crowded and rough. Energies are electronic, with no zero-point energy unless they say so. The slab is Mo99, with its lowest 45 atoms held, in a cell of 1.67 nm² by 25 Å, with a dipole correction. Its k-mesh is 2×2 shifted for structures and 2×2 shifted for energies, which are extrapolated from a Gaussian smearing of 0.2 eV. Each energy had a search for lower electronic states. rev-vdW-DF2's also tested for a magnet, and the other methods have spin only where it found one. Wavenumbers are with the slab held still, so by the reduced mass the stretch of a bond to one of its atoms is too low, by up to about half where that atom is much the lighter. Reactants and products are each at their lowest found, and apart, from runs that aren't among those timed here. Atoms count as bonded within 1.22 times the sum of their covalent radii plus 0.1 Å, and hollows of different stacking aren't told apart.", "search": "The learned potential PET-MAD began 32 scans, and refined the lowest, which it also tried at 24 other places. Another learned potential climbed from 32 copies of the lowest tops. DFT tried 3 of the lowest paths, and a lower one may exist. Moves between sites and conformers are taken to be faster than the step. One calculator jumped between all these structures, which is the likely cause of any warning on its trajectory's energy.", "known_errors": ["Against 15 barriers of small molecules on Ru, Rh, Ir and NiAl, derived from measurements (three are those of functionals that match molecular beams, one of them RPBE), the mean absolute error was 0.41 eV (46% of the mean size) in rev-vdW-DF2, 0.50 (55%) in r²SCAN+rVV10, 0.35 (39%) in optB88-vdW and 0.16 (18%) in RPBE. On average rev-vdW-DF2 put the 7 from the gas 0.56 eV (77%) too low, the 5 splittings on the surface 0.29 eV (31%) too low and the 3 recombinations 0.28 eV (22%) too high. In rev-vdW-DF2, 29 differences between them of over 0.2 eV (0.87 on average) were 58% off, and 86% had the right sign. So rev-vdW-DF2 missed our pass mark (0.2 eV and 25%, with differences under 50% off and 85% right in sign). RPBE met it. Trends between faces are barely tested. No measured case had a halogen, a precursor or a large ligand, or was on Mo or a silicide.", "In all 26 whole reactions that were checked against tabulated enthalpies (of metal halides, carbonyls and RuO₄), all four methods put the way from the gaseous precursor to the film too far uphill, by a mean 1.6 to 1.9 eV a molecule (47% to 57% of the mean size). Their spread doesn't show this error, and how it's shared among the steps is unknown.", "A random 162 steps were searched again on PET-MAD alone, about three times as hard and from another seed. In rev-vdW-DF2 its top was over 0.1 eV lower (about 14% of a typical barrier) in 24, and that much higher in 11. Only 10 of the lower ones were converged saddles that lead to the products, and those were at most 0.5 eV lower.", "As a test of the program alone, VASP made r²SCAN+rVV10 single points on the same structures for 1099 steps of smaller fragments without spin. Its barriers differed from our DFT code's by a mean 0.004 eV (0.6% of their mean size), and by at most 0.03."], "outcome": "The top is a saddle that was converged on DFT's forces, with a negative curvature along its mode. DFT relaxations from its two sides gave the structures before and after it. Those could stop at 0.05 eV/Å, so either may be a shelf and no true minimum.", "top_above_the_reactants_eV": {"rev-vdW-DF2": 0.71, "r²SCAN+rVV10": 0.72, "optB88-vdW": 0.74, "RPBE": 0.69, "range": "0.05 eV, 7% of their mean size (0.03 eV without RPBE)"}, "reaction_energy_eV": {"rev-vdW-DF2": -1.36, "r²SCAN+rVV10": -1.42, "optB88-vdW": -1.39, "RPBE": -1.66, "range": "0.30 eV, 21% of their mean size (0.06 eV without RPBE)", "signs": "agree"}, "rates": {"about": "By transition-state theory, at kT/h over the highest in free energy of the top and the two sides, with no tunnelling, diffusion or count of equivalent paths. Where two fragments meet, a constant is per site, and is to be multiplied by both coverages. The adsorbate's atoms vibrate harmonically on a rigid slab, with imaginary modes and those under 50 cm⁻¹ raised to that, which understates the entropy of what is loosely bound.", "°C": [200, 300, 400], "forward": {"rev-vdW-DF2_zero_point_change_to_the_top_eV": -0.06, "rev-vdW-DF2_prefactor_over_the_top_at_300_°C_per_s": "6.3e+12", "log10_rate_constant_per_s": {"rev-vdW-DF2": [5.9, 7.1, 8.0], "r²SCAN+rVV10": [5.7, 7.0, 7.9], "optB88-vdW": [5.5, 6.8, 7.7], "RPBE": [6.0, 7.2, 8.1], "range": [0.5, 0.4, 0.4], "range_without_RPBE": [0.4, 0.3, 0.3]}}, "backward": {"rev-vdW-DF2_zero_point_change_to_the_top_eV": -0.07, "rev-vdW-DF2_prefactor_over_the_top_at_300_°C_per_s": "2.3e+12", "log10_rate_constant_per_s": {"rev-vdW-DF2": [-9.0, -5.2, -2.6], "r²SCAN+rVV10": [-9.7, -5.8, -3.1], "optB88-vdW": [-9.6, -5.8, -3.1], "RPBE": [-12.0, -7.7, -4.7], "range": [3.0, 2.5, 2.1], "range_without_RPBE": [0.7, 0.6, 0.5]}}}, "in_rev-vdW-DF2": {"apart": {"MoO(acac)2*": "Mo to 6 Mo; C to 1 Mo (×4); O to 2 Mo; C to 2 Mo (×3); O to 3 Mo (×2); O to 1 Mo (×2); H to 1 Mo", "MoO(acac)*": "Mo to 6 Mo; C to 1 Mo (×2); O to 3 Mo (×2); O to 2 Mo", "acac*": "C to 1 Mo; O to 2 Mo (×2); C to 2 Mo (×2)"}, "along_the_path": {"before": {"eV_against_the_top_on_the_structures_mesh": -0.7, "parting_Mo1–O7_Å": 2.25, "bonded": "Mo to 6 Mo; C to 1 Mo (×5); O to 2 Mo; O to 3 Mo (×2); C to 2 Mo (×2); O to 1 Mo (×2); H to 1 Mo"}, "top": {"eV_against_the_top_on_the_structures_mesh": 0.0, "parting_Mo1–O7_Å": 3.82, "bonded": "Mo to 6 Mo; C to 3 Mo (×2); O to 1 Mo (×3); C to 2 Mo; C to 1 Mo (×4); O to 2 Mo; H to 1 Mo; O to 3 Mo"}, "after": {"eV_against_the_top_on_the_structures_mesh": -0.91, "parting_Mo1–O7_Å": 4.51, "bonded": "Mo to 6 Mo; C to 2 Mo (×2); O to 2 Mo; C to 1 Mo (×4); O to 3 Mo (×2); O to 1 Mo (×2); C to 3 Mo; H to 1 Mo"}}, "at_the_top": {"bonds_to_the_slab_Å": {"Mo1–Mo(s)": [2.5, 2.66, 2.7, 2.94, 3.02, 3.05], "C6–Mo(s)": [2.54, 2.57, 2.6], "O7–Mo(s)": [1.97], "C8–Mo(s)": [2.39, 2.48], "C10–Mo(s)": [2.17], "O15–Mo(s)": [2.07, 2.26], "C20–Mo(s)": [2.47], "O21–Mo(s)": [2.13], "C22–Mo(s)": [2.28], "C24–Mo(s)": [2.54, 2.61, 2.7], "C25–Mo(s)": [2.63], "H26–Mo(s)": [2.08], "O29–Mo(s)": [2.16], "O30–Mo(s)": [2.01, 2.2, 2.21]}, "own_bonds_Å": {"C2–C6": 1.52, "C6–O7": 1.39, "C6–C8": 1.49, "C8–C10": 1.47, "C10–C11": 1.5, "C10–O15": 1.4, "C16–C20": 1.5, "Mo1–O21": 2.15, "C20–O21": 1.39, "C20–C22": 1.43, "C22–C24": 1.45, "C24–C25": 1.51, "C25–H26": 1.15, "Mo1–O29": 2.14, "C24–O29": 1.41, "Mo1–O30": 2.12}, "bader_charge_e": -3.73, "bader_charges_e": {"Mo1": 0.8, "C2": 0.01, "C6": 0.26, "O7": -1.03, "C8": -0.25, "C10": 0.34, "C11": 0.04, "O15": -1.12, "C16": -0.02, "C20": 0.35, "O21": -1.1, "C22": -0.18, "C24": 0.29, "C25": -0.04, "O29": -1.09, "O30": -1.13}, "work_function_eV": {"clean": 4.46, "with_it": 3.68}, "d_band_centre_of_the_bonded_atoms_when_clean_eV": -0.18, "largest_move_of_a_slab_atom_Å": 0.33, "wavenumbers_cm-1": "74i 83 84 122 127 131 142 161 174 180 183 199 205 222 228 239 242 252 264 265 269 282 296 304 310 344 355 364 368 396 424 425 440 496 506 519 526 579 597 611 679 735 787 789 828 834 917 925 969 976 988 997 1000 1027 1036 1053 1131 1134 1144 1188 1197 1242 1313 1338 1342 1343 1352 1365 1372 1387 1398 1414 1415 1418 1474 1504 2311 2570 2803 2890 2904 2921 2947 2955 2980 2989 3015 3020 3021 3043", "structure_Å": "Mo1 0.00 0.00 0.77; C2 -1.71 -5.66 2.59; H3 -2.78 -5.35 2.46; H4 -1.44 -5.40 3.63; H5 -1.67 -6.75 2.44; C6 -0.78 -4.92 1.64; O7 -0.73 -3.56 1.95; C8 0.55 -5.54 1.38; H9 0.59 -6.61 1.64; C10 1.92 -5.01 1.49; C11 2.93 -5.68 2.36; H12 2.80 -5.39 3.42; H13 3.95 -5.42 2.03; H14 2.81 -6.78 2.28; O15 2.26 -3.69 1.16; C16 0.20 4.09 2.61; H17 -0.49 4.82 3.07; H18 0.82 3.62 3.39; H19 0.98 4.66 2.01; C20 -0.53 3.04 1.82; O21 0.31 2.05 1.35; C22 -1.89 2.75 2.15; H23 -2.35 3.38 2.92; C24 -2.65 1.59 1.73; C25 -3.95 1.37 2.46; H26 -4.91 1.23 1.83; H27 -3.92 0.39 2.98; H28 -4.16 2.17 3.19; O29 -2.01 0.38 1.40; O30 2.11 -0.01 0.65; Mo(s) -0.57 -0.86 -1.52; Mo(s) 1.83 0.53 -1.47; Mo(s) -2.57 0.71 -0.65; Mo(s) -0.16 2.20 -0.72; Mo(s) -0.60 -2.91 0.10; Mo(s) 1.78 -1.93 0.17; Mo(s) -0.76 -6.05 -0.67; Mo(s) -2.79 -4.53 0.05; Mo(s) 1.62 -4.87 -0.65; Mo(s) -2.17 3.68 0.09; Mo(s) -4.54 2.27 0.07; Mo(s) 4.21 -0.27 0.01"}}, "notes": ["Whatever has over nine atoms other than H is in a wider cell than the rest. Each energy is taken against its own cell's clean slab."], "run_times": ["a search for a fragment's poses with the learned potential PET-MAD (129 atoms): 1,797 s on 16 vCPUs (AMD EPYC).", "a search for a step's saddles with the learned potential PET-MAD (129 atoms): 3,419 s on 16 vCPUs (Intel Xeon).", "rev-vdW-DF2 search for a saddle and its ends in our DFT code, with the learned potential PET-MAD choosing the steps, 3 runs (129 atoms): 2,399 to 8,154 s each on 16 vCPUs (AMD EPYC, Intel Xeon).", "rev-vdW-DF2 relaxation of a slab in our DFT code (99 atoms): 82 s on 16 vCPUs (AMD EPYC).", "rev-vdW-DF2 single point on a slab in our DFT code, with a search for lower electronic states, 3 runs (99 to 129 atoms): 57 to 1,371 s each on 16 vCPUs (AMD EPYC, Intel Xeon).", "r²SCAN+rVV10 single point on a slab in our DFT code, with a search for lower electronic states, 2 runs (99 to 129 atoms): 197 to 386 s each on 16 vCPUs (AMD EPYC).", "optB88-vdW single point on a slab in our DFT code, with a search for lower electronic states, 2 runs (99 to 129 atoms): 90 to 109 s each on 16 vCPUs (AMD EPYC).", "RPBE single point on a slab in our DFT code, with a search for lower electronic states, 2 runs (99 to 129 atoms): 51 to 80 s each on 16 vCPUs (AMD EPYC).", "searches for saddles and their ends with a learned potential, and not DFT (129 atoms): 36 s on one shared H100.", "rev-vdW-DF2 relaxation of a held top in our DFT code, with the learned potential PET-MAD choosing the steps (129 atoms): 165 s on 16 vCPUs (AMD EPYC).", "rev-vdW-DF2 force constants of an adsorbate by finite differences in our DFT code, 5 runs (129 atoms): 1,297 to 3,330 s each on 16 vCPUs (AMD EPYC, Intel Xeon)."]}